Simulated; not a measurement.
{"formula": "CsLaHgI6", "space_group": "C2", "property": "relaxed structure and formation energy", "method": {"name": "r²SCAN+rVV10", "program": "our DFT code"}, "notes": ["The values with spin–orbit coupling rest on a further run, with no atom moved. All the others leave it out. In our tests on six compounds, our DFT code and VASP differed by 0.01 eV per atom on average in the coupling's effect on the formation energy.", "The hull is built from a list of measured and predicted phases of these elements, in the same method. Most of those were relaxed by a learned potential and then loosely by DFT, which in a few left the potential's cell as it was.", "A label such as I1 counts that element's sites, in the structure's order.", "Our list of phases has no other structure of this formula, so none was compared.", "The gap of a halide in r²SCAN+rVV10 is typically 25 to 35% too narrow, by our tests.", "With spin–orbit coupling a gap in r²SCAN+rVV10 is usually too narrow, so it needn't be nearer the real one than the gap without."], "values": {"formation_energy_eV_per_atom": -1.224, "energy_above_hull_meV_per_atom": 86, "cohesive_energy_eV_per_atom": 2.83, "band_gap_eV": 2.31, "gap_is_direct": false, "least_direct_gap_eV": 2.34, "density_g_per_cm3": 4.55, "volume_Å3_per_atom": 50.02, "magnetic_order": "none", "formation_energy_with_spin_orbit_eV_per_atom": -1.213, "band_gap_with_spin_orbit_eV": 2.1, "least_direct_gap_with_spin_orbit_eV": 2.1, "dimensions_of_bonding": 3, "is_polar": true, "nearest_neighbours_Å": {"Hg–I": 2.74, "La–I": 3.08, "Cs–I": 3.8}, "neighbours": {"Cs": "6 I (2 at 3.80, 2 at 3.82 and 2 at 3.88 Å) [CsI₆ octahedron, angles 71 to 102°]", "La": "6 I (2 at 3.08, 2 at 3.17 and 2 at 3.28 Å) [LaI₆ octahedron, angles 79 to 106°]", "Hg": "4 I (2 at 2.74 and 2 at 3.00 Å) [HgI₄, with angles of 92, 102, 103 and 144°]", "I1": "1 Hg at 3.00 Å, 1 La at 3.17 Å and 1 Cs at 3.82 Å", "I2": "1 Hg at 2.74 Å, 1 La at 3.28 Å and 1 Cs at 3.88 Å", "I3": "1 La at 3.08 Å and 1 Cs at 3.80 Å"}, "lowest_mixture_of_other_formulas": [{"formula": "LaI3", "space_group": "Cmcm", "share_of_atoms": 0.444, "formation_energy_eV_per_atom": -1.773, "structure_is_from": "the Materials Project"}, {"formula": "Cs2Hg3I8", "space_group": "Cm", "share_of_atoms": 0.361, "formation_energy_eV_per_atom": -0.801, "structure_is_from": "the Materials Project"}, {"formula": "Cs2HgI4", "space_group": "P2_1/m", "share_of_atoms": 0.194, "formation_energy_eV_per_atom": -1.199, "structure_is_from": "the Materials Project"}], "energy_above_that_mixture_meV_per_atom": 86}, "structure": {"cell": {"a": 7.747, "b": 14.532, "c": 8.071, "beta": 97.78}, "sites": [["Cs", "2a", 0, 0, 0], ["La", "2b", 0, 0.3334, 0.5], ["Hg", "2b", 0, 0.637, 0.5], ["I", "4c", 0.158, 0.4935, 0.2996], ["I", "4c", 0.2178, 0.1945, 0.2841], ["I", "4c", 0.2184, 0.7869, 0.2045]], "relaxed_in": "r²SCAN+rVV10", "before_relaxation": {"source": "a calculated one from the Alexandria database", "space_group": "C2", "cell": {"a": 7.875, "b": 14.868, "c": 8.504, "beta": 97.91}, "sites": [["Cs", "2a", 0, 0, 0], ["La", "2b", 0, 0.33, 0.5], ["Hg", "2b", 0, 0.6258, 0.5], ["I", "4c", 0.1695, 0.4885, 0.3193], ["I", "4c", 0.227, 0.1985, 0.2944], ["I", "4c", 0.2332, 0.7901, 0.2076]]}}, "notes_on_the_results": {"notes": ["DFT reaches this structure both by itself and after a learned potential has taken the relaxation's first steps. No distortion of lower symmetry was looked for, except any that an order of spins or orbitals brings, so the crystal may be unstable against one.", "Through its 6 I, La shares an edge with 1 Hg, and corners with 2 Hg. Through its 4 I, Hg shares an edge with 1 La, and corners with 2 La. That count leaves out Cs.", "The formation energy is relative to bcc Cs, double hcp La, solid Hg and solid I₂.", "No moments survive from a start with parallel spins.", "The band gap is indirect, from the zone-boundary point k = (0, 1, 0) to Γ. The least direct gap lies at Γ. Here k is in the reciprocal axes of the conventional cell."], "on_the_method": {"known_error": "On compounds with a large volume per atom in our tests, it missed measured formation enthalpies by 0.06 eV per atom and volumes by 1.7% on average. Its competing phases and elements may have used any of our builds. Put on one zero, their energies agreed within 0.13 meV per atom in nine of ten, but about one magnetic run in fifty ended in another state."}}, "run_times": {"relaxation_and_ground_state": ["The learned potential PET-MAD, first guess at the structure, which DFT may not use (9 atoms): 11 s on 4 vCPUs (AMD EPYC).", "Our DFT code, r²SCAN+rVV10 single point, 3 runs (9 atoms, 3×3×3 k-mesh): from 12 s to 15 s (spin-polarised) on 4 vCPUs (AMD EPYC), summing to 42 s.", "Our DFT code, r²SCAN+rVV10 relaxation, 2 runs (9 atoms): 15 s (3×3×3 k-mesh, 11 steps) and 23 s (90 k-points, 2 steps) on 16 vCPUs.", "Our DFT code, r²SCAN+rVV10 relaxation (9 atoms, 18 k-points, 7 steps): 30 s on 4 vCPUs (AMD EPYC).", "Our DFT code, r²SCAN+rVV10 single point with band energies (9 atoms, 3×3×3 k-mesh, bands at 67 k-points): 15 s on 16 vCPUs (Intel Xeon).", "Our DFT code, r²SCAN+rVV10 single point with band energies (9 atoms, 3×3×3 k-mesh, bands at 10 k-points): 10 s on 4 vCPUs (AMD EPYC).", "Our DFT code, r²SCAN+rVV10+SOC single point with band energies, 2 runs (9 atoms, 3×3×3 k-mesh): 11 s (bands at 10 k-points) and 28 s (with a search for the band edges over many further k-points) on 16 vCPUs.", "Together these used 31 vCPU-minutes."]}}